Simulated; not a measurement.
{"formula": "Sr2PrCu2GaO7", "space_group": "Ima2", "property": "orbital make-up of the electronic states", "method": {"name": "r²SCAN+U (U = 3 eV on Cu), with Löwdin's projections of the states", "program": "our DFT code", "known_error": "In our tests on eleven compounds of Cr to Ni, VASP's U, which acts on other orbitals than our DFT code's, gave the d states 1 to 9 points more of the valence edge, in one made the lowest empty state another band's, and moved the d states' centre up by up to 0.4 eV and the anion's p down by up to 0.6 in the five where those were compared, while another choice of orbitals often changes a share by 10 to 60% of itself."}, "notes": ["Our DFT code projects the states on free atoms' orbitals, made orthogonal by Löwdin's method, and our own script averages over energy, so counts and shares are approximate.", "A shell's centre is the mean energy of the middle 80% of its filled states, over all its element's atoms, and its marks are the means around their 10% and 90% points. Its count includes its share of the bonds, so a formally empty shell has one too.", "What a shell has below the lowest energy that is counted, as in the 2s bands of N, O and F, is left out, so its count can be short.", "Energies are from the valence-band top, and states are counted down to −12 eV, or −17 for Ga 4s. A shell may have gaps between its marks, so its centre is a mean and needn't be a level. Weight in a distant band can pull a mark far out, and the centre too.", "The U lowers the filled states of the shell that it acts on and raises the empty ones, so these figures depend on its size.", "The shares of the highest filled and the lowest empty state are means over any states that are degenerate with them. Those within 0.3 eV can differ, since a flatter band nearby can outweigh that state.", "The rest of the states lies in shells that aren't named, such as most elements' outer s, or in no orbital, as between the atoms. Most metals' empty p shells aren't projected on, so their neighbours' counts and shares take in part of that weight.", "The empty d shell of Sr is projected on for the shares, and not for the counts.", "The d shells of Sr and Pr are wide enough to take in part of the neighbours' states, so their weight in the filled states can be too high.", "The remaining notes are on the crystal's structure and ground state.", "Pr is calculated as trivalent, with its 4f electrons held in the core, so their moment and levels are left out. Its PAW file is pslibrary's, regenerated with an added f projector that was set by agreement with VASP.", "Pr's filled 4f level can really lie above the anions' bands, and narrow the gap greatly.", "In our tests on ten oxides and oxychlorides of divalent Cu, the gap in r²SCAN with a U missed measured ones by 0.4 eV on average, and was from 1.0 too narrow to 0.4 too wide.", "r²SCAN+U can choose the wrong magnetic order, or give one to a crystal that really has none."], "caution": "The crystal's structure or ground state is in some doubt; see the notes after the results.", "values": {"filled_shells": {"Pr 5d": {"electrons_per_atom": 1.3, "centre_eV": -3.09, "lower_mark_eV": -5.3, "upper_mark_eV": -1.4}, "Cu 3d": {"electrons_per_atom": 9.2, "centre_eV": -3.69, "lower_mark_eV": -5.4, "upper_mark_eV": -1.4}, "Ga 4s": {"electrons_per_atom": 0.5, "centre_eV": -5.53, "lower_mark_eV": -7.5, "upper_mark_eV": -3.5}, "Ga 4p": {"electrons_per_atom": 0.8, "centre_eV": -3.15, "lower_mark_eV": -4.5, "upper_mark_eV": -1.6}, "O 2p": {"electrons_per_atom": 5.1, "centre_eV": -2.28, "lower_mark_eV": -5.0, "upper_mark_eV": -0.8}}, "shares_within_0.3_eV_of_the_valence_band_top_percent": {"O 2p": 73, "Cu 3d": 22, "Pr 5d": 1, "the rest": 4}, "shares_within_0.3_eV_of_the_conduction_band_bottom_percent": {"Cu 3d": 67, "O 2p": 18, "Pr 5d": 1, "the rest": 14}, "shares_of_the_highest_filled_state_percent": {"O 2p": 76, "Cu 3d": 20, "Pr 5d": 1, "the rest": 3}, "shares_of_the_lowest_empty_state_percent": {"Cu 3d": 70, "O 2p": 13, "Pr 5d": 1, "the rest": 16}}, "structure": {"cell": {"a": 22.993, "b": 5.569, "c": 5.456}, "sites": [["Sr", "8c", 0.1527, 0.0183, 0], ["Pr", "4a", 0, 0, 0.0039], ["Cu", "8c", 0.078, 0.5011, 0.0042], ["Ga", "4b", 0.25, 0.5711, 0.9659], ["O", "4b", 0.25, 0.6263, 0.6226], ["O", "8c", 0.0669, 0.248, 0.2528], ["O", "8c", 0.0696, 0.7505, 0.755], ["O", "8c", 0.1776, 0.0485, 0.5302]], "relaxed_in": "r²SCAN+U (U = 3 eV on Cu)", "starting_structure": "a calculated one from the Materials Project"}, "ground_state": {"method": "r²SCAN+U", "program": "our DFT code", "energy_above_hull_meV_per_atom": 0, "magnetic_order_without_4f_moments": "antiferromagnetic"}, "notes_on_the_results": {"notes": ["The remaining notes are on the crystal's structure and ground state.", "The electrons with a U may settle in several states, and this is the lowest that a search found in this cell."]}, "run_times": {"this_property": ["Our DFT code, r²SCAN+U single point with density of states, 2 runs (26 atoms, 5×5×5 k-mesh, 11×11×11 k-mesh for the density of states, spin-polarised): 10 min each on 16 vCPUs (AMD EPYC).", "Of these, the runs added for the analysis of the shells (methods run: r²SCAN+U) used 2.8 vCPU-hours.", "Of these, the runs added for the analysis of the band edges (methods run: r²SCAN+U) used 2.7 vCPU-hours.", "A calculation may also rest on runs that weren't added for it."]}}